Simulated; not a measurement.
{"compound": "Zn2(C6H10NS2)4", "formula": "C24H40N4S8Zn2", "g_per_mol": 771.9, "ligands_with_charges_guessed_from_their_bond_lengths": {"C6H10NS2": "S=C([S-])N1CCCCC1, bound 2 by 2 S, 2 by 2 S to 2 metal atoms"}, "crystal": "The start is a measured structure (at 293 K, Shaheen et al., 2006, doi:10.1107/S1600536806015479; COD 2209178). As it's used here, it's in P-1 and is made of molecules, with 1 C24H40N4S8Zn2 in a primitive cell.", "method": "Plane-wave PAW DFT in VASP 6.6.1, at 520 eV, without spin–orbit coupling. rev-vdW-DF2 relaxed the crystal, with its cell and in its starting symmetry unless a mode at Γ proved clearly unstable, and the free molecule. r²SCAN-D4, r²SCAN+rVV10 and, in all but the dearest crystals, PBE0-D4 are single points on those structures. The compound is taken to stay this crystal and to evaporate whole: melting, other crystal forms, the loss of a ligand and decomposition weren't calculated, so a value doesn't show that it can be sublimed. Each molecule is in a cube that keeps it over 9 Å from its images, with a dipole correction. The crystal's k-mesh is 2×2×2 for its energies, in a primitive cell of 8.6×9.4×11.0 Å. PBE0's exact exchange is cut off at 7 Å in both phases. No other size of molecule was tried in the vapour. Its vibrations weren't calculated, so it has no vapour pressure, and the crystal's stability is untested.", "known_errors": ["In a check against measurements, rev-vdW-DF2 met our marks for enthalpies and temperatures, but missed our mark for changes between like compounds. They're mostly halides, carbonyls, cyclopentadienyls and β-diketonates, with no amide or alkoxide. Some vibrations, single points and gases' shapes were redone after its first scores.", "On 69 measured crystals the enthalpy's mean error was 13% in rev-vdW-DF2, 13% in r²SCAN-D4, 19% in r²SCAN+rVV10 and 11% in PBE0-D4, with biases of +8%, +3%, +17% and +3%. Part of that is the measurements', as two of one compound differ by 13% on average, in the 39 that have several. In rev-vdW-DF2 the change between 92 like pairs was off by 14 kJ/mol (81% of its mean size), with the right sign in 40 of the 53 changes of 10 kJ/mol or more.", "On 29, the kelvins at which a measured pressure is reached were off by 8%, 12%, 8% and 12%, in that order of methods, and the pressures by a mean 1.0, 1.6, 1.0 and 1.7 powers of ten. For the 16 metal-organics, hypothetical packings included, log10 of the calculated pressure over the measured one averaged +1.2, +1.9, +0.1 and +2.4, and 9 M(acac)3's entropies of sublimation were 12 to 20% too high, which r²SCAN+rVV10's high enthalpies offset.", "Hypothetical packings were off by 24% in 25 enthalpies and 15% in 6 temperatures, in rev-vdW-DF2. The worst temperature, ZrBr4's, was off by -44%.", "A second DFT program, our DFT code, repeated 44 early crystals' static energies on the same structures. It differed by a mean 1.5% in r²SCAN+rVV10, but was always lower in rev-vdW-DF2: by 4 to 7% for compounds with carbon, and by up to 18% for halides.", "In small crystals, 680 eV (six tested) or finer grids (five) moved the static energies by 0.6% at most. Another 3 Å on the least vacuum and the mesh's least repeat (eleven) moved them by up to 0.3%, or 2% in SbI3. A larger cell for the vibrations moved six crystals' entropies by up to 1.6%, and their lowest optical modes by up to 7%, but in 39 whose first cell had forces of over 0.04 eV/Å it moved the entropy by up to 6%, and in 17 of those a low mode by 10 to 58%. ", "For a random 30 early molecules of over 35 atoms, a longer search of the gas's shapes, from another seed, gained at most 0.6 kJ/mol (0.3% of the static energy). "], "spin": {"net_unpaired_electrons": "0", "about": "No other spin of the crystal's own molecule was calculated. The monomer's spin was chosen separately."}, "sublimation": [{"change": "Zn2(C6H10NS2)4, crystal → Zn2(C6H10NS2)4, gas", "static_energy_kJ_per_mol": {"rev-vdW-DF2": 275.0, "r²SCAN-D4": 243.9, "r²SCAN+rVV10": 278.3, "PBE0-D4": 243.1, "range": "35.2 kJ/mol, 14% of their mean size"}, "enthalpy_at_298_K_kJ_per_mol_guessed_as_2RT_less": {"rev-vdW-DF2": 270.1, "r²SCAN-D4": 238.9, "r²SCAN+rVV10": 273.4, "PBE0-D4": 238.1, "range": "35.3 kJ/mol, 14% of their mean size"}}, {"change": "1/2 Zn2(C6H10NS2)4, crystal → ZnC12H20N2S4 (the monomer), gas", "static_energy_kJ_per_mol": {"rev-vdW-DF2": 171.7, "r²SCAN-D4": 156.0, "r²SCAN+rVV10": 174.5, "PBE0-D4": 159.2, "range": "18.5 kJ/mol, 11% of their mean size"}, "enthalpy_at_298_K_kJ_per_mol_guessed_as_2RT_less": {"rev-vdW-DF2": 166.7, "r²SCAN-D4": 151.0, "r²SCAN+rVV10": 169.5, "PBE0-D4": 154.2, "range": "18.5 kJ/mol, 12% of their mean size"}}], "parts_of_the_first_static_energy_kJ_per_mol": {"parting_the_rigid_molecules_in_rev-vdW-DF2": 282.9, "their_relaxing_in_the_gas_in_rev-vdW-DF2": -7.9, "the_D4_term_of_r²SCAN-D4": 149.2, "the_D4_term_of_PBE0-D4": 248.3}, "in_rev-vdW-DF2": {"mean_bonds_Å": {"measured": {"Zn–S": 2.373}, "relaxed_crystal": {"Zn–S": 2.367}, "gas": {"Zn–S": 2.374}}, "crystal": {"density_g_per_cm3": 1.637, "short_contacts_between_molecules_Å": {"S···H": 2.69, "S···C": 3.41, "H···H": 2.23, "Zn···C": 4.05}, "space_group": "P-1", "hall_symbol": "-P 1", "cell_Å_and_degrees": [8.607, 9.385, 11.025, 101.783, 98.254, 112.144], "fractional_sites": "Zn 0.8573 0.2774 0.3947; S 0.6744 0.0439 0.2114; S 0.5836 0.1957 0.4361; S 0.9729 0.5106 0.3279; S 0.0971 0.2480 0.4924; N 0.3530 0.9376 0.2501; N 0.6924 0.5727 0.2806; C 0.5185 0.0449 0.2939; C 0.8388 0.6057 0.3645; C 0.2187 0.9340 0.3201; C 0.2866 0.8149 0.1259; C 0.5773 0.6523 0.3058; C 0.6270 0.4530 0.1548; C 0.0721 0.9544 0.2406; C 0.1414 0.8335 0.0419; C 0.3987 0.5283 0.3019; C 0.4458 0.3255 0.1421; C 0.9977 0.8295 0.1101; C 0.3211 0.4007 0.1729; H 0.1691 0.8165 0.3403; H 0.2781 0.0272 0.4118; H 0.2360 0.6959 0.1442; H 0.3943 0.8266 0.0801; H 0.5701 0.7145 0.2313; H 0.6348 0.7437 0.3984; H 0.7190 0.3991 0.1424; H 0.6234 0.5188 0.0825; H 0.9714 0.9444 0.2942; H 0.1214 0.0767 0.2285; H 0.1972 0.9484 0.0183; H 0.0918 0.7373 0.9510; H 0.3149 0.5905 0.3208; H 0.4097 0.4722 0.3798; H 0.4563 0.2545 0.2086; H 0.3995 0.2434 0.0442; H 0.8978 0.8506 0.0516; H 0.9338 0.7088 0.1232; H 0.2936 0.4562 0.0977; H 0.1958 0.3077 0.1733"}, "gas": {"Zn2(C6H10NS2)4": {"search": "The learned potential OrbMol-v2 relaxed 24 shaken starts, with any groups turned, and no other isomer tried. DFT relaxed the shape that it has in the crystal's start, and the potential's lowest. They ended within 0.3 kJ/mol.", "ligand_atoms_at_bonding_distance": "Zn has 4 S (×2)", "dipole_D": 0.0, "structure_Å": "Zn -0.176 1.350 -1.301; Zn 0.176 -1.350 1.301; S -0.609 3.541 -2.338; S -2.199 1.051 -2.448; S 0.609 -3.541 2.338; S 2.198 -1.051 2.448; S -0.119 1.534 1.049; S 1.971 0.646 -1.878; S -1.971 -0.646 1.878; S 0.119 -1.534 -1.049; N -2.859 3.284 -3.782; N 2.859 -3.284 3.782; N -2.755 1.873 1.483; N 2.755 -1.873 -1.483; C -1.974 2.695 -2.949; C 1.974 -2.695 2.949; C -1.729 1.004 1.455; C 1.729 -1.004 -1.455; C -4.071 2.620 -4.269; C -2.785 4.698 -4.159; C 4.071 -2.620 4.269; C 2.785 -4.698 4.159; C -4.126 1.474 1.828; C -2.605 3.319 1.260; C 4.126 -1.474 -1.828; C 2.605 -3.319 -1.260; C -5.312 3.308 -3.695; C -3.986 5.454 -3.582; C 5.312 -3.308 3.695; C 3.986 -5.454 3.582; C -5.105 1.919 0.740; C -3.572 3.815 0.186; C 5.105 -1.919 -0.740; C 3.572 -3.815 -0.186; C -5.304 4.806 -4.017; C 5.304 -4.806 4.017; C -5.015 3.429 0.510; C 5.015 -3.429 -0.510; H -4.074 2.692 -5.373; H -4.027 1.560 -3.993; H -2.795 4.755 -5.264; H -1.834 5.106 -3.799; H 4.074 -2.692 5.373; H 4.027 -1.560 3.993; H 2.795 -4.755 5.264; H 1.834 -5.106 3.799; H -4.384 1.951 2.793; H -4.149 0.388 1.968; H -1.564 3.518 0.983; H -2.816 3.823 2.225; H 4.384 -1.951 -2.793; H 4.149 -0.388 -1.968; H 1.564 -3.518 -0.983; H 2.816 -3.823 -2.225; H -6.216 2.824 -4.101; H -5.322 3.155 -2.601; H -3.905 5.448 -2.480; H -3.940 6.506 -3.907; H 5.322 -3.155 2.601; H 6.216 -2.824 4.101; H 3.905 -5.448 2.480; H 3.940 -6.506 3.907; H -6.123 1.621 1.040; H -4.861 1.381 -0.194; H -3.272 3.376 -0.779; H -3.459 4.909 0.098; H 6.123 -1.621 -1.040; H 4.861 -1.381 0.194; H 3.272 -3.376 0.779; H 3.459 -4.909 -0.098; H -6.158 5.309 -3.536; H -5.431 4.941 -5.108; H 6.158 -5.309 3.536; H 5.431 -4.941 5.108; H -5.349 3.960 1.422; H -5.693 3.739 -0.302; H 5.349 -3.960 -1.422; H 5.693 -3.739 0.302"}, "ZnC12H20N2S4 (the monomer)": {"search": "The learned potential OrbMol-v2 relaxed 32 shaken starts, with its groups turned and its ligands swung about the metal. DFT relaxed the shape that it has in the crystal's start, and the potential's lowest. The first ended lower, by 0.4 kJ/mol.", "net_unpaired_electrons": 0, "ligand_atoms_at_bonding_distance": "Zn has 4 S", "dipole_D": 0.85, "structure_Å": "Zn 0.059 0.186 -0.115; S -0.300 0.445 2.196; S -1.466 1.976 -0.054; S -0.127 -1.798 -1.364; S 2.127 0.118 -1.233; N -2.012 2.487 2.524; N 2.140 -2.080 -2.774; C -1.334 1.720 1.651; C 1.455 -1.335 -1.887; C -2.970 3.517 2.111; C -2.008 2.249 3.971; C 3.517 -1.781 -3.179; C 1.656 -3.367 -3.284; C -4.388 3.101 2.511; C -3.397 1.795 4.427; C 4.462 -2.867 -2.656; C 2.544 -4.501 -2.764; C -4.467 2.810 4.013; C 4.012 -4.254 -3.125; H -2.690 4.459 2.620; H -2.878 3.669 1.029; H -1.238 1.505 4.204; H -1.736 3.200 4.467; H 3.544 -1.753 -4.284; H 3.787 -0.788 -2.801; H 1.696 -3.327 -4.389; H 0.610 -3.495 -2.980; H -5.092 3.901 2.228; H -4.664 2.201 1.934; H -3.610 0.811 3.973; H -3.390 1.655 5.520; H 5.486 -2.649 -2.997; H 4.468 -2.823 -1.552; H 2.427 -4.561 -1.667; H 2.191 -5.457 -3.183; H -4.312 3.750 4.574; H -5.471 2.443 4.281; H 4.653 -5.035 -2.687; H 4.132 -4.322 -4.223"}}}, "run_times": ["r²SCAN single point on a molecule, to choose its spin, in VASP (78 atoms): 116 s on 32 vCPUs (Intel Xeon).", "rev-vdW-DF2 relaxation of a crystal and its cell in VASP (78 atoms): 632 s on 16 vCPUs (AMD EPYC).", "single points on a crystal, up to r²SCAN+rVV10, in VASP (78 atoms): 495 s on 16 vCPUs (Intel Xeon).", "single points on a crystal, up to PBE0, in VASP (78 atoms): 4,582 s on 16 vCPUs (Intel Xeon).", "rev-vdW-DF2 single point on a molecule in its crystal's shape, in VASP (78 atoms): 353 s on 32 vCPUs (AMD EPYC).", "a search of a molecule's shapes, with the learned potential OrbMol-v2, 4 runs (39 to 78 atoms): 71 to 240 s each on 8 vCPUs (AMD EPYC, Intel Xeon).", "rev-vdW-DF2 relaxation of a molecule in VASP, 2 runs (78 atoms): 1,792 to 1,793 s each on 32 vCPUs (Intel Xeon).", "single points on a molecule, up to r²SCAN+rVV10, in VASP (78 atoms): 1,339 s on 32 vCPUs (AMD EPYC).", "single points on a molecule, up to PBE0, in VASP (78 atoms): 1,264 s on 32 vCPUs (AMD EPYC).", "r²SCAN single point on a molecule, to choose its spin, in VASP (39 atoms): 75 s on 16 vCPUs (AMD EPYC).", "rev-vdW-DF2 relaxation of a molecule in VASP, 2 runs (39 atoms): 482 to 747 s each on 16 vCPUs (Intel Xeon).", "single points on a molecule, up to r²SCAN+rVV10, in VASP (39 atoms): 541 s on 16 vCPUs (AMD EPYC).", "single points on a molecule, up to PBE0, in VASP (39 atoms): 273 s on 16 vCPUs (AMD EPYC)."]}